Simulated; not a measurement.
{"formula": "WRh3Zn2", "space_group": "P4/mmm", "property": "Bader charges", "method": {"name": "r²SCAN, with Bader's analysis of the density", "program": "our DFT code", "known_error": "In our tests on over 100 crystals, our DFT code's and VASP's mean charges of an element differed by 0.01 e in the median, and by about 0.3 e at most, in perchlorates, where our DFT code's match a calculation with all the electrons."}, "notes": ["Sites are numbered by element in the order of the structure's list, and are given only where an element's atoms differ by 0.05 e or more.", "A Bader charge is not an oxidation state: in a salt it's usually smaller, and in an alloy it also counts how the atoms share the space.", "Our own script averages the atoms' charges, and gives any maximum of the density on a bond between two like atoms of a non-metal or metalloid to those atoms.", "Electrons between the atoms, as in an electride, count as an atom's unless the density has a maximum there.", "The values leave out spin–orbit coupling."], "values": {"mean_charges_e": {"W": 0.87, "Rh": -0.57, "Zn": 0.42}, "charges_of_unlike_sites_e": {"Rh1": -0.48, "Rh2": -0.61}, "mean_basin_volumes_Å3": {"W": 13.7, "Rh": 15.8, "Zn": 10.6}}, "structure": {"cell": {"a": 2.847, "c": 10.174}, "sites": [["W", "1a", 0, 0, 0], ["Rh", "1d", 0.5, 0.5, 0.5], ["Rh", "2h", 0.5, 0.5, 0.1767], ["Zn", "2g", 0, 0, 0.3429]], "relaxed_in": "r²SCAN", "starting_structure": "a calculated one from the Alexandria database"}, "ground_state": {"method": "r²SCAN", "program": "our DFT code", "energy_above_hull_meV_per_atom": 37, "magnetic_order": "none"}, "run_times": {"this_property": ["Our DFT code, r²SCAN single point with Bader charges (6 atoms, 1,152 k-points): 19 s on 4 vCPUs (AMD EPYC)."]}}